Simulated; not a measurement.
{"formula": "GaAlSb2", "space_group": "P-4m2", "property": "a dopant's or impurity's charge states, levels and formation energy", "of": {"defect": "B on Ga's site"}, "series": ["Guests on Ga's site in GaAlSb2 (P-4m2)", "B on Ga's site in different crystals"], "results": {"r²SCAN+rVV10": {"method": {"name": "r²SCAN+rVV10 supercell at one k-point, searched from several starting structures in PBEsol, corrected for its size, and set against HSE06's band edges, with the energies of the states that are stable or nearly so from a larger supercell of 96 atoms at four k-points", "program": "VASP 6.6.1 for the supercells and the alignment of the band edges, and our DFT code for the host's permittivities, gap in HSE06 and competing phases, with our own scripts for the search, the relaxations and the size correction", "known_error": "As it's run here, against 16 measured levels of s and p elements on a site (12 in Si or Ge), this method was 0.09 eV off on average, or 7% of the gap (34% at worst), where guessing mid-gap is 31% off. That passed our mark. It gave no value for 2 more. The tests of the method as it's run here weren't blind: the calculation, and our rules for which values count, were refined after results on those cases had been seen, though nothing was fitted to them. Formation energies were checked only for 8 interstitial 3d metals in Si, and were 0.43 eV (16%) from measured ones on average, and mostly too low.", "formation_energies": "They are VASP's, all raised by 0.02 eV, which is our DFT code's difference from it on single points at a charge of 0, each with its own elements. That is because VASP's PAW files here are lighter."}, "values": {"host_band_gap_in_HSE06_eV": 1.09, "stable_charges": [0], "transition_levels": [], "formation_energy_with_fermi_level_at_valence_band_top_eV": {"0": 1.48, "-1": 3.18}, "formation_energy_with_fermi_level_in_mid_gap_eV": 1.48, "growth_for_these_energies": {"favours_the_defect": "most", "chemical_potentials_from_elements_at_0_K_eV": {"B": 0.0, "Ga": -0.41}, "in_equilibrium_with": ["elemental Sb", "solid B₆Sb (structure by analogy)", "solid GaSb from the Materials Project"]}}, "bader_charges": {"method": "Bader's partition of r²SCAN+rVV10's density in our DFT code, on VASP's structures and spins, in units of e. They are usually much smaller than formal charges.", "by_the_cell's_charge": {"0": {"guest": -0.3, "atom_that_it_replaces": 0.4, "nearest_neighbours": [{"element": "Sb", "count": 4, "mean_charge": -0.89, "in_the_perfect_crystal": -1.12}]}}}, "second_code": {"method": "Our DFT code repeated the stable states in r²SCAN+rVV10 as single points on VASP's structures and spins, with its own PAW files and its own energies of the elements. It then searched each for a lower electronic state, with the spin free and the atoms held. The structures, the band edges, any change in a larger supercell and any hydrogen-like estimate are taken from the first calculation, so those aren't checked.", "formation_energy_from_the_elements_in_mid_gap": {"VASP_eV": 1.87, "dft_eV": 1.89, "difference_as_percent": 1.2}, "search_by_charge": {"0": "It found no state more than 0.05 eV lower."}}}, "HSE06": {"method": {"name": "HSE06 supercell at one k-point, with the atoms relaxed from where r²SCAN+rVV10 left them after a search in PBEsol, and corrected for its size, with r²SCAN+rVV10's changes of energy in a larger supercell of 96 atoms at four k-points", "program": "Our DFT code, after the semilocal runs in VASP 6.6.1, with our own scripts for the search, the relaxations and the size correction", "known_error": "As it's run here, against 18 measured levels of s and p elements on a site (13 in Si or Ge), this method was 0.08 eV off on average, or 9% of the gap (36% at worst), and mostly too high, where guessing mid-gap is 32% off. That passed our mark. The tests of the method as it's run here weren't blind: the calculation, and our rules for which values count, were refined after results on those cases had been seen, though nothing was fitted to them."}, "values": {"host_band_gap_eV": 1.09, "stable_charges": [0], "transition_levels": []}}, "DD-RSH-CAM": {"method": {"name": "DD-RSH-CAM supercell at one k-point, with the atoms relaxed from where r²SCAN+rVV10 left them after a search in PBEsol, and corrected for its size, with r²SCAN+rVV10's changes of energy in a larger supercell of 96 atoms at four k-points", "program": "Our DFT code, after the semilocal runs in VASP 6.6.1, with our own scripts for the search, the relaxations and the size correction", "known_error": "As it's run here, against 16 measured levels of s and p elements on a site (13 in Si or Ge), this method was 0.10 eV off on average, or 10% of the gap (42% at worst), and mostly too high, where guessing mid-gap is 31% off. That passed our mark. It gave no value for 2 more. The tests of the method as it's run here weren't blind: the calculation, and our rules for which values count, were refined after results on those cases had been seen, though nothing was fitted to them."}, "values": {"host_band_gap_eV": 1.16, "stable_charges": [0], "transition_levels": []}}}, "agreement": "The functionals r²SCAN+rVV10, HSE06 and DD-RSH-CAM agree that this defect stays neutral, with no donor or acceptor level. These results aren't independent: the hybrids start from r²SCAN+rVV10's structures and spins, or from each other's, and try no other charge, and r²SCAN+rVV10 takes HSE06's band edges.", "formation_energy_from_the_elements_in_mid_gap": {"about": "The guest comes from its element at 0 K, and any atom that it replaces returns to its own, so no compound limits their chemical potentials. The Fermi level is in the middle of HSE06's gap, and each method has its own lowest charge there. The elements have r²SCAN's structures and magnetic orders in each method, but for weak moments and moves worth under 0.05 eV, and any change that r²SCAN found in a larger supercell is added in each. Unless it's noted otherwise, the r²SCAN and rev-vdW-DF2 values are VASP's, shifted by our DFT code's difference from it on single points in r²SCAN. The HSE06 value comes from the same code and supercells as its levels, with no dispersion forces. The rev-vdW-DF2 value comes from single points in VASP on r²SCAN's structures and spins, at each charge within 0.5 eV of the lowest in r²SCAN. HSE06's and rev-vdW-DF2's formation energies haven't been checked against measurements.", "r²SCAN+rVV10": {"program": "VASP, shifted towards our DFT code", "charge": 0, "energy_eV": 1.89}, "HSE06": {"program": "our DFT code", "charge": 0, "energy_eV": 1.93, "by_charge_with_fermi_level_at_valence_band_top_eV": {"0": 1.93}}, "rev-vdW-DF2": {"program": "VASP, shifted towards our DFT code", "charge": 0, "energy_eV": 1.6}, "agreement": {"on_the_sign": "they agree", "spread_eV": 0.33, "spread_as_percent_of_the_mean_size": 18}}, "explaining_quantities": {"about": "These are for the first supercell, and the charges that came out stable, except those whose energy is only an estimate. Each functional relaxes from the last one's structure, and stops once it's predicted to gain under 8 meV more (16 in r²SCAN, after its first step), so distances may be a few hundredths of an Å off its own minimum, or still the last one's. One k-point can split bonds that should be equal, by as much as 6% for a soft centre in a narrow gap, and so a splitting of that size doesn't show a real distortion. A guest's move off its site may be false too. Orbitals are Kohn–Sham ones at the supercell's one k-point, which misses the band edges, and count from that functional's own valence-band top with no correction for the cell's charge, so they aren't transition levels. The nearest atoms needn't all be bonded.", "host_band_edges_on_r²SCAN+rVV10's_structure_with_the_mean_potentials_aligned": {"r²SCAN+rVV10": {"valence_band_top_eV": 0.0, "conduction_band_bottom_eV": 0.73}, "HSE06": {"valence_band_top_eV": -0.23, "conduction_band_bottom_eV": 0.86}}, "host_static_permittivity_in_r²SCAN_principal_values": [13.6, 13.6, 13.6], "r²SCAN+rVV10": {"moments_and_shares": "within VASP's atomic spheres", "nearest_atoms_of_the_replaced_atom_Å": {"Sb": [2.65, 2.65, 2.65, 2.65]}, "by_charge": {"0": {"no_atom_moved_in_this_functional": true, "nearest_atoms_Å": {"Sb": [2.35, 2.35, 2.36, 2.36]}, "guest_off_its_site_Å": 0.02, "largest_move_of_a_host_atom_Å": 0.31, "the_cell's_moment_μB": 0, "highest_filled_orbital": {"eV": -0.16, "percent_on_the_guest": 1}, "lowest_empty_orbital": {"eV": 1.3, "percent_on_the_guest": 5}}}}, "HSE06": {"moments_and_shares": "Hirshfeld's and Voronoi's, in our DFT code", "nearest_atoms_of_the_replaced_atom_Å": {"Sb": [2.65, 2.65, 2.66, 2.66]}, "by_charge": {"0": {"no_atom_moved_in_this_functional": true, "nearest_atoms_Å": {"Sb": [2.35, 2.35, 2.36, 2.36]}, "guest_off_its_site_Å": 0.02, "largest_move_of_a_host_atom_Å": 0.31, "the_cell's_moment_μB": 0, "highest_filled_orbital": {"eV": -0.2, "percent_on_the_guest": 1}, "lowest_empty_orbital": {"eV": 1.7, "percent_on_the_guest": 5}}}}, "DD-RSH-CAM": {"moments_and_shares": "Hirshfeld's and Voronoi's, in our DFT code", "nearest_atoms_of_the_replaced_atom_Å": {"Sb": [2.66, 2.66, 2.66, 2.66]}, "by_charge": {"0": {"no_atom_moved_in_this_functional": true, "nearest_atoms_Å": {"Sb": [2.35, 2.36, 2.37, 2.37]}, "guest_off_its_site_Å": 0.02, "largest_move_of_a_host_atom_Å": 0.31, "the_cell's_moment_μB": 0, "highest_filled_orbital": {"eV": -0.18, "percent_on_the_guest": 1}, "lowest_empty_orbital": {"eV": 1.72, "percent_on_the_guest": 4}}}}}, "structure": {"host": {"relaxed_in": "r²SCAN+rVV10", "relaxed_by": "our DFT code", "cell": {"a": 4.338, "c": 6.129}, "sites": [["Ga", "1a", 0, 0, 0], ["Al", "1c", 0.5, 0.5, 0.5], ["Sb", "2g", 0, 0.5, 0.2487]], "starting_structure": "an ordered model of a disordered alloy, made by putting other elements into a structure from the Materials Project or the Crystallography Open Database and relaxing it with the learned potential PET-OMat"}, "defect_in_r²SCAN+rVV10": {"supercell_vectors_Å": [[-4.338, -8.677, -6.129], [4.338, -8.677, 6.129], [-8.677, 4.338, 6.129]], "the_16_nearest_atoms_from_the_guest_by_charge_Å": {"0": [["Sb", 0.0, 1.93, 1.34], ["Sb", 0.0, -1.94, 1.33], ["Sb", 1.92, -0.01, -1.37], ["Sb", -1.93, 0.01, -1.36], ["Al", 2.14, 2.1, 2.99], ["Al", -2.12, -2.13, 2.99], ["Ga", -4.24, 0.01, 0.02], ["Al", -2.13, 2.12, 3.0], ["Al", -2.11, -2.14, -3.01], ["Al", -2.11, 2.14, -3.01], ["Al", 2.13, -2.14, 3.0], ["Al", 2.14, 2.12, -3.01], ["Ga", 4.26, -0.03, -0.03], ["Al", 2.13, -2.13, -3.01], ["Ga", 0.03, 4.27, -0.02], ["Ga", -0.01, -4.29, -0.02]]}}}, "notes": {"on all the methods": ["Charges from +2 to −2 were calculated, in a supercell of 48 atoms whose images lie 11.5 Å apart. There, at one mean-value k-point, away from Γ, VASP relaxed 20 defect structures with PBEsol, and then, with r²SCAN+rVV10, the best at each charge that the defect held. A relaxation stops, often at its first step in the second functional, once it is predicted to gain under 4 meV more in the first or 8 meV in the second (16 after its first step), and that gain is counted. One that runs out of steps may have up to 50 meV left. The size correction (after Kumagai and Oba) uses a static permittivity of 13.6. Of the structures in PBEsol, 4 began from random distortions, at a charge of 0. Where PBEsol left other forms near the best there, the lowest few were relaxed in r²SCAN+rVV10 too. That stage found no clearly lower state that is counted.", "An electron that might trap itself beside it wasn't sought.", "Only the nearest neighbours are listed, so longer bonds may be left out.", "Every value leaves out spin–orbit coupling, which in r²SCAN+rVV10 narrows the host's gap by 0.21 eV (28%).", "The host was relaxed with its symmetry kept. On a coarser k-mesh that both codes took, VASP's gap with the supercell's PAW files differs from our DFT code's in HSE06 by +0.032 eV (+2.9%), and in DD-RSH-CAM by +0.132 eV (+11.2%). The conduction-band bottom is set by our DFT code's gap, so depths below it from VASP's cells would change by as much against VASP's own.", "DD-RSH-CAM's share of exact exchange comes from the electronic permittivity in r²SCAN, and wasn't made self-consistent. Fitted to the screening in the random-phase approximation on r²SCAN's bands, its inverse range is 1.15 Å⁻¹.", "The search can still miss a lower structure. In 91 settled defects of a random sample, twelve further random starting structures at each charge that they held lowered the least energy at some Fermi level by over 0.1 eV in 11, in r²SCAN's first supercell. The median of those falls was 0.4 eV (17% of the gap), and the largest 1.9 eV. Counting unstable charges too, 27 of 424 states fell by over 0.1 eV. This record's values include no such further random structures.", "To scale any error here, 0.1 eV is 9.1% of this crystal's gap in HSE06. The tests and other runs of ours that the methods' notes cite mostly used earlier builds of the programs."], "on r²SCAN+rVV10": ["Aligned by the mean electrostatic potential, HSE06's valence-band top lies 0.23 eV below r²SCAN+rVV10's, and its conduction-band bottom 0.13 eV above r²SCAN+rVV10's, whose gap is 0.73 eV with the supercell's settings. Unless it is said below, a deep level stays put while those edges move, so its depth changes by that edge's shift.", "With r²SCAN+rVV10, VASP also relaxed the states that are stable or nearly so in a larger supercell, of 96 atoms whose images lie 15.0 Å apart, and corrected them likewise. That changed their energies by −0.02 eV at 0. In that cell they and the perfect crystal were last relaxed with four k-points in place of one, which by itself changed their energies by up to 0.01 eV. The results include those changes, while the structures are the first cell's. Any other charge takes the change of the nearest one that was repeated. Counting from the valence-band top, the first cell alone gave no level in the gap.", "The defect is neutral at every Fermi level, with no level in the gap.", "At a charge of 0, it has 4 Sb at 2.35 Å, where Ga had 4 Sb at 2.65 Å.", "These energies put the crystal 4 meV per atom above its competing phases of other formulas, which is within the functional's error, so it is taken as level with them, which narrows the chemical potentials' range or fixes them.", "With the Fermi level at the valence-band top, the formation energy is 5.14 eV at a charge of −2. By these runs that charge is never stable, and in a larger cell the defect may not keep it.", "At a charge of −1, where it isn't stable, the last carriers may be the band's own, which only so small a cell holds near the defect.", "The chemical potentials rest on energies at 0 K in r²SCAN+rVV10, by our DFT code, of the elements, the host and any competing phases, each relaxed within its symmetry and searched for lower magnetic states in small cells. Those phases were picked from lists of known and predicted crystals by earlier calculations and learned potentials' estimates, so one may have been missed. Unmeasured cells that seem to be only the host with a little of the guest weren't counted.", "The potentials depend on a compound of which our lists have no measured structure. If it isn't really so stable, the defect would usually cost less."], "on HSE06": ["Our DFT code then relaxed the perfect cell and three of the defect's structures in HSE06, on the same lattice but without dispersion forces. The perfect cell's atoms moved by up to 0.01 Å, which gained 0.00 eV, and the defect's structures were given the same moves beforehand. The valence-band top and the gap of 1.09 eV are HSE06's by our DFT code for the crystal's own cell, whose atoms were relaxed likewise, but on a k-mesh and with its symmetry kept. That hardly changed the gap.", "At each structure's end our DFT code searched for a lower electronic state, with the net spin free. The atoms were held in that search, so it can miss a state that is lower only once they have moved. For the states that count it found none more than 0.03 eV lower.", "With r²SCAN+rVV10, VASP also relaxed the states that are stable or nearly so in a larger supercell, of 96 atoms whose images lie 15.0 Å apart, and corrected them likewise. That changed their energies by −0.02 eV at 0. In that cell they and the perfect crystal were last relaxed with four k-points in place of one, which by itself changed their energies by up to 0.01 eV. HSE06 wasn't run in that cell, and its energies at those charges are given the same changes. Any other charge takes the change of the nearest one that was repeated.", "The defect is neutral at every Fermi level, with no level found in the gap. No positive state was found to be stable in the gap. No negative state was found to be stable in the gap.", "Counting from the valence-band top, the study from r²SCAN+rVV10's energies, in the same gap, has no level in the gap.", "At a charge of 0, it has 4 Sb at 2.36 Å, where Ga had 4 Sb at 2.65 Å.", "The defect's own relaxation in HSE06 gained 0.00 eV at 0, 0.00 eV at −1 and 0.00 eV at −2."], "on DD-RSH-CAM": ["Our DFT code then relaxed the perfect cell and three of the defect's structures in DD-RSH-CAM, on the same lattice but without dispersion forces. The perfect cell's atoms moved by up to 0.02 Å, which gained 0.02 eV, and the defect's structures were given the same moves beforehand. The valence-band top and the gap of 1.16 eV are DD-RSH-CAM's by our DFT code for the crystal's own cell, whose atoms were relaxed likewise, but on a k-mesh and with its symmetry kept. That narrowed the gap by 0.01 eV. DD-RSH-CAM's share of exact exchange falls from 100% at short range to 8% at long range, which is the inverse of the crystal's electronic permittivity, and is half way between at 0.4 Å.", "At each structure's end our DFT code searched for a lower electronic state, with the net spin free. The atoms were held in that search, so it can miss a state that is lower only once they have moved. For the states that count it found none more than 0.03 eV lower.", "With r²SCAN+rVV10, VASP also relaxed the states that are stable or nearly so in a larger supercell, of 96 atoms whose images lie 15.0 Å apart, and corrected them likewise. That changed their energies by −0.02 eV at 0. In that cell they and the perfect crystal were last relaxed with four k-points in place of one, which by itself changed their energies by up to 0.01 eV. DD-RSH-CAM wasn't run in that cell, and its energies at those charges are given the same changes. Any other charge takes the change of the nearest one that was repeated.", "The defect is neutral at every Fermi level, with no level found in the gap. No positive state was found to be stable in the gap. No negative state was found to be stable in the gap (though the crossing (0/−1) lies only 0.46 eV inside the conduction band).", "Counting from the valence-band top, the study from r²SCAN+rVV10's energies, in HSE06's gap of 1.1 eV, has no level in the gap.", "At a charge of 0, it has 4 Sb at 2.36 Å, where Ga had 4 Sb at 2.66 Å.", "In DD-RSH-CAM some of the charge is in a band at a charge of −2, so that state is left out.", "The defect's own relaxation in DD-RSH-CAM gained 0.00 eV at 0 and 0.00 eV at −1."]}, "run_times": ["HSE06 single point, with a search for lower states, in our DFT code (48 atoms): 144 s on 8 vCPUs (AMD EPYC).", "HSE06 relaxation, with a search for lower states, in our DFT code, 4 runs (48 atoms): 100 to 421 s each on 8 vCPUs (AMD EPYC, Intel Xeon).", "HSE06 band edges of the host in our DFT code (4 atoms): 7 s on 16 vCPUs (AMD EPYC).", "HSE06 relaxation of the host's own cell in our DFT code (4 atoms): 20 s on 8 vCPUs (Intel Xeon).", "HSE06 band edges of the host in our DFT code (4 atoms): 28 s on 8 vCPUs (Intel Xeon).", "DD-RSH-CAM single point, with a search for lower states, in our DFT code (48 atoms): 256 s on 8 vCPUs (AMD EPYC).", "DD-RSH-CAM relaxation, with a search for lower states, in our DFT code, 4 runs (48 atoms): 185 to 560 s each on 8 vCPUs (AMD EPYC, Intel Xeon).", "DD-RSH-CAM band edges of the host in our DFT code (4 atoms): 7 s on 16 vCPUs (AMD EPYC).", "DD-RSH-CAM relaxation of the host's own cell in our DFT code (4 atoms): 11 s on 8 vCPUs (AMD EPYC).", "DD-RSH-CAM band edges of the host in our DFT code (4 atoms): 43 s on 8 vCPUs (Intel Xeon).", "HSE06 single point of a reference in our DFT code, 2 runs (4 to 12 atoms): 18 to 23 s each on 8 vCPUs (AMD EPYC).", "r²SCAN+rVV10 single point, with a search for lower states, in our DFT code, 2 runs (48 atoms): 50 to 113 s each on 8 vCPUs (Intel Xeon).", "r²SCAN+rVV10 single point of a reference in our DFT code, 2 runs (4 to 12 atoms): 3 to 6 s each on 8 vCPUs (AMD EPYC)."]}